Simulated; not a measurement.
{"formula": "SrGe2VO7", "space_group": "C2", "property": "relaxed structure and formation energy", "method": {"name": "r²SCAN+U (U = 1 eV on V)", "program": "dft", "known_error": "On oxides and halides with a U in our tests, it missed measured formation enthalpies by 0.03 eV per atom and volumes by 1% on average. Its competing phases and elements may have used any of our builds. Put on one zero, their energies agreed within 0.13 meV per atom in nine of ten, but about one magnetic run in fifty ended in another state."}, "notes": ["A learned potential took the relaxation's first steps, and DFT finished it. No distortion of lower symmetry was looked for, except any that an order of spins or orbitals brings, so the crystal may be unstable against one.", "The hull is built from a list of measured and predicted phases of these elements, in the same method. Most of those were relaxed by a learned potential and then loosely by DFT, which in a few left the potential's cell as it was.", "The energies of the metals with a U, and of O₂, F₂ and Cl₂, each have a shift that is fitted to measured formation enthalpies.", "A label such as O1 counts that element's sites, in the structure's order.", "Our list of phases has no other structure of this formula, so none was compared.", "In our tests on six oxides and oxyhalides of Ti or V with one d electron, the gap in r²SCAN with a U was 0.1 to 0.7 eV too narrow in three, but about 0.8 too wide in the three whose measured gaps are only 0.1 to 0.2 eV.", "r²SCAN+U can choose the wrong magnetic order, or give one to a crystal that really has none.", "A U can give moments to a compound with one d electron that really has none, as it does the metal SrVO₃, and VO₂, whose ions really pair."], "caution": "Some of these results are doubtful; see the notes after them.", "structure": {"cell": {"a": 6.956, "b": 8.47, "c": 4.741, "beta": 97.71}, "sites": [["Sr", "2a", 0, 0, 0], ["Ge", "4c", 0.2227, 0.2634, 0.4343], ["V", "2a", 0, 0.5861, 0], ["O", "2b", 0, 0.1712, 0.5], ["O", "4c", 0.1229, 0.7694, 0.2512], ["O", "4c", 0.1724, 0.4335, 0.2325], ["O", "4c", 0.195, 0.6127, 0.7823]], "relaxed_in": "r²SCAN+U (U = 1 eV on V)", "before_relaxation": {"source": "a calculated one from the Alexandria database", "space_group": "C2", "cell": {"a": 7.043, "b": 8.643, "c": 4.794, "beta": 98.32}, "sites": [["Sr", "2a", 0, 0, 0], ["Ge", "4c", 0.2217, 0.2674, 0.4311], ["V", "2a", 0, 0.5917, 0], ["O", "2b", 0, 0.1762, 0.5], ["O", "4c", 0.1208, 0.7724, 0.2543], ["O", "4c", 0.1739, 0.4379, 0.2336], ["O", "4c", 0.1993, 0.6173, 0.7864]]}}, "values": {"formation_energy_eV_per_atom": -2.327, "energy_above_hull_meV_per_atom": 76, "band_gap_eV": 1.63, "gap_is_direct": false, "least_direct_gap_eV": 1.69, "density_g_per_cm3": 4.75, "volume_Å3_per_atom": 12.58, "magnetic_order": "ferromagnetic", "kind_of_order_is_decided_in_this_method": true, "net_moment_μB_per_formula_unit": 1.0, "dimensions_of_bonding": 3, "is_polar": true, "nearest_neighbours_Å": {"Ge–O": 1.72, "V–O": 1.83, "Sr–O": 2.39}, "neighbours": {"Sr": "8 O (4 at 2.39 to 2.43 and 4 at 2.72 to 2.78 Å)", "Ge": "4 O at 1.72 to 1.80 Å [GeO₄ tetrahedron, angles 98 to 121°]", "V": "6 O (2 at 1.83, 2 at 1.99 and 2 at 2.07 Å) [VO₆ octahedron, uneven bonds, angles 82 to 102°]", "O1": "2 Ge at 1.80 Å (129° apart) and 2 Sr at 2.78 Å", "O2": "1 Ge at 1.72 Å, 1 V at 2.07 Å (Ge–O–V 130°) and 1 Sr at 2.39 Å", "O3": "1 Ge at 1.74 Å, 1 V at 1.99 Å (Ge–O–V 155°) and 1 Sr at 2.72 Å", "O4": "1 Ge at 1.78 Å, 1 V at 1.83 Å (Ge–O–V 137°) and 1 Sr at 2.43 Å"}, "shortest_distances_of_other_pairs_Å": {"Ge–Ge": 3.24, "Sr–Ge": 3.28, "Ge–V": 3.36, "Sr–V": 3.51}, "lowest_mixture_of_other_formulas": [{"formula": "SrGe4O9", "space_group": "P321", "share_of_atoms": 0.636, "formation_energy_eV_per_atom": -2.171, "structure_is_from": "the Materials Project"}, {"formula": "SrV2O5", "space_group": "Pmmn", "share_of_atoms": 0.364, "formation_energy_eV_per_atom": -2.811, "structure_is_by_analogy": true}], "energy_above_that_mixture_meV_per_atom": 76}, "notes_on_the_results": {"notes": ["Through its 8 O, Sr shares edges with 2 Ge and 3 V, and corners with 2 Sr and 6 Ge. Through its 4 O, Ge shares an edge with 1 Sr, and corners with 3 Sr, 1 Ge (Ge–O–Ge 129°) and 3 V. Through its 6 O, V shares edges with 3 Sr, and corners with 6 Ge.", "The formation energy is relative to fcc Sr (ferromagnetic in r²SCAN, unlike the real metal; the moments lower that metal by about 8 meV per Sr atom), diamond Ge, V's fitted energy and O₂'s fitted energy.", "Occupations of the d shells' natural orbitals, out of 1 for each spin, with U = 1 eV on V: V, majority 0.99, 0.34, 0.25, 0.24 × 2 and minority 0.30, 0.25, 0.19, 0.18, 0.10.", "The electrons with a U may settle in several states, and this is the lowest that a search found in this cell.", "The band gap is indirect, from a point near k = (0.41, 0.48, 0.12) to the zone-boundary point k = (0, 1, 0). Both edges of the gap belong to the majority spin. The least direct gap within one spin lies at a point near k = (0.72, 0.08, 0.06). Here k is in the reciprocal axes of the conventional cell."]}, "run_times": {"relaxation_and_ground_state": ["The learned potential PET-OMat, first guess at the structure, which DFT may not use (11 atoms): 9 s on 4 vCPUs (AMD EPYC).", "r²SCAN+U single point, 13 runs: from 6 s (11 atoms, 36 k-points, spin-polarised, light settings) to 20 s (11 atoms, 75 k-points, spin-polarised) on 4 vCPUs (AMD EPYC), summing to 2.6 min.", "r²SCAN+U single point, 7 runs (spin-polarised): from 11 s (22 atoms, 48 k-points, light settings) to 44 s (44 atoms, 72 k-points) on 16 vCPUs (AMD EPYC), summing to 2.5 min.", "r²SCAN+U search for the lowest filling of the orbitals, 2 runs (11 atoms, 3×3×3 k-mesh, spin-polarised, light settings): 10 to 24 s each on 4 vCPUs (AMD EPYC).", "r²SCAN+U relaxation (11 atoms, 75 k-points, spin-polarised, 7 steps): 17 s on 16 vCPUs (AMD EPYC).", "r²SCAN+U single point with band energies, 2 runs (11 atoms, 288 k-points, spin-polarised): 18 s (bands at 45 k-points) and 27 s (bands at 115 k-points) on 16 vCPUs (AMD EPYC).", "Together these used 70 vCPU-minutes."]}}